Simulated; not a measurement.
{"formula": "K3Mg2HgF9", "space_group": "P-3m1", "property": "effective masses", "method": {"name": "r²SCAN without spin–orbit coupling or phonons, as the bare bands' conductivity masses, averaged over each edge's carriers at 300 K", "program": "The DFT code and BoltzTraP2 26.3.1", "known_error": "We have no test on bands as narrow as its holes', whose masses depend strongly on the functional, and whose real carriers often hop as small polarons, while in our tests the electrons' masses of 12 semiconductors were 8% off HSE06's."}, "notes": ["A carrier's mass is the harmonic mean over directions.", "The distance to the next band is the least at one k-point, among the states within 0.1 eV of the edge.", "Spin–orbit coupling on its heavy atoms can change the masses markedly.", "The remaining notes are on the crystal's structure and ground state.", "The gap of a halide in r²SCAN is typically 25 to 35% too narrow, by our tests.", "With spin–orbit coupling a gap in r²SCAN is usually too narrow, so it needn't be nearer the real one than the gap without."], "structure": {"cell": {"a": 5.825, "c": 7.298}, "sites": [["K", "1a", 0, 0, 0], ["K", "2d", "1/3", "2/3", 0.3284], ["Mg", "2d", "1/3", "2/3", 0.8518], ["Hg", "1b", 0, 0, 0.5], ["F", "3e", 0.5, 0, 0], ["F", "6i", 0.1767, 0.8233, 0.6906]], "relaxed_in": "r²SCAN", "starting_structure": "a calculated one from the Alexandria database"}, "values": {"electron_mass_mₑ": 0.89, "electron_masses_by_direction_mₑ": {"in the ab plane": 0.81, "along c": 1.1}, "electron_density_of_states_mass_mₑ": 0.86, "effective_density_of_conduction_states_at_300_K_per_cm3": 2e+19, "conduction_bottom_at": "Γ", "distance_to_the_next_conduction_band_eV": 4.06, "hole_mass_mₑ": 8.4, "hole_masses_by_direction_mₑ": {"in the ab plane": 6.3, "along c": 25}, "hole_density_of_states_mass_mₑ": 20, "effective_density_of_valence_states_at_300_K_per_cm3": 2.2e+21, "valence_top_at": "A", "distance_to_the_next_valence_band_eV": 0.0}, "ground_state": {"method": "r²SCAN", "program": "dft", "energy_above_hull_meV_per_atom": 24, "magnetic_order": "none"}, "notes_on_the_results": {"notes": ["Two bands meet at the valence top, to within 5 meV."]}, "run_times": {"this_property": ["r²SCAN single point with band energies, 2 runs (15 atoms, 4×4×4 k-mesh): 9 s (bands at 1 k-point) and 17 s (bands at 38 k-points) on 4 vCPUs (Intel Xeon).", "r²SCAN single point with band energies, 4 runs (15 atoms, 4×4×4 k-mesh): from 4 s (bands at 150 k-points) to 28 s (bands at 320 k-points) on 16 vCPUs, summing to 54 s.", "BoltzTraP2, band interpolation and Boltzmann transport (15 atoms, 3 bands, 378 irreducible k-points): 3 s on 4 vCPUs (AMD EPYC).", "Together these used 16 vCPU-minutes."]}}